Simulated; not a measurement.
{"formula": "GdRh2", "space_group": "Fd-3m", "property": "surface energy and work function", "of": {"face": "(1 1 1)", "terminations": ["Rh, with Gd at 0.54 Å beneath it as cut", "Gd, with 3 Rh at 1.63 Å beneath it as cut"]}, "method": {"name": "r²SCAN on a slab", "program": "dft", "known_error": "In our r²SCAN tests on four faces of Fe and Ni, work functions were 0.25 to 1.0 eV too low, and Fe's mean surface energy matched measurement; other magnets' are untested."}, "notes": ["The slab was started in the crystal's magnetic order, and no other was tried at the face.", "The surface stress is rough: in our test on one face of a metal, it went from 0.8 to 1.9 N/m with the mesh and the thickness.", "The moments are sizes, for each element's outermost atoms, however deep those lie. Each is within a sphere whose radius is about 0.4 of its atom's shortest bond, so a change in that bond at the face changes the value by that alone.", "The cut breaks 36.7 Gd–Rh (3.12 Å), 12.2 Gd–Gd (3.26 Å) and 12.2 Rh–Rh (2.66 Å) bonds per nm², for the two new faces together.", "The slab's two sides differ, so its energy and stress are their means, and any pair of numbers is in the order of the terminations.", "The slab is bare and stoichiometric. A learned potential (PET-OMat, with Tb for Gd) chose its cut and starting positions, from which r²SCAN relaxed it, with its middle held. A reconstruction may have been missed, and no other thickness was tried.", "The remaining notes are on the crystal's structure and ground state.", "r²SCAN can choose the wrong magnetic order in a metal."], "values": {"mean_surface_energy_J_per_m2": 1.9, "work_function_eV": [3.22, 2.19], "mean_tensile_surface_stress_averaged_over_directions_N_per_m": 2.9, "outer_atoms_move_out_from_slab_middle_A": [{"Rh": -0.11}, {"Gd": -0.26}], "moment_within_spheres_of_topmost_atoms_μB": [{"Gd": 7.13}, {"Gd": 7.18}], "their_moment_within_spheres_in_the_crystal_μB": [{"Gd": 7.13}, {"Gd": 7.13}]}, "structure": {"origin_choice": 2, "cell": {"a": 7.523}, "sites": [["Gd", "8a", 0.125, 0.125, 0.125], ["Rh", "16d", 0.5, 0.5, 0.5]], "relaxed_in": "r²SCAN", "starting_structure": "a calculated one from the Materials Project", "slab": {"atoms": 18, "thickness_A": 13.0, "surface_cell": {"a": 5.32, "b": 5.32, "gamma": 120.0}}}, "ground_state": {"method": "r²SCAN", "program": "dft", "energy_above_hull_meV_per_atom": 0, "magnetic_order": "ferromagnetic"}, "notes_on_the_results": {"notes": ["Another cut of this face gives 1.87 J/m², as the mean of its two sides.", "Another cut of this face gives 1.87 J/m²."]}, "run_times": {"this_property": ["The learned potential PET-OMat, first guess at the structure, which DFT may not use (6 atoms): 8 s on 4 vCPUs (AMD EPYC).", "The learned potential PET-OMat, screening and relaxations of candidate slabs, 3 runs (at most 96 atoms): from 52 s (1 face) to 91 s (7 faces) on 16 vCPUs (AMD EPYC), summing to 3.4 min.", "r²SCAN relaxation in a fixed cell, 8 runs (spin-polarised, cell with vacuum): from 33 s (18 atoms, 49 k-points, 4 steps) to 4.1 min (60 atoms, 21 k-points, 5 steps) on 16 vCPUs (AMD EPYC), summing to 18 min.", "r²SCAN single point, 12 runs (spin-polarised): from 39 s (18 atoms, 121 k-points, cell with vacuum) to 5.7 min (60 atoms, 44 k-points, cell with vacuum) on 16 vCPUs (AMD EPYC), summing to 34 min.", "r²SCAN single point, 3 runs (6 atoms, spin-polarised): from 1.7 min (1,815 k-points) to 3.0 min (1,914 k-points) on 4 vCPUs (AMD EPYC), summing to 6.8 min.", "Together these used 15 vCPU-hours.", "These runs were for 8 cuts of its faces together."]}}